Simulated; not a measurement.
{"formula": "ScHfCu4", "space_group": "P4/mmm", "property": "magnetic ordering temperature, exchange couplings and magnons", "method": {"name": "r²SCAN linear response, with a classical Monte Carlo", "program": "The DFT code and UppASD 6.0.2"}, "notes": ["The spins are turned slightly, with all the electrons free to relax, and the energy is mapped on E = −Σ J e·e over pairs of unit vectors, so a positive J favours parallel spins.", "The model leaves out anisotropy, which can hold a collinear order against a small gain.", "The Curie–Weiss temperature is much rougher than an ordering temperature, and can have the wrong sign where couplings compete.", "A coupling's neighbours are the number of such pairs that an atom of its first site has, on average.", "The values leave out spin–orbit coupling."], "caution": "Some of these results are doubtful; see the notes after them.", "structure": {"cell": {"a": 3.271, "c": 8.319}, "sites": [["Sc", "1a", 0, 0, 0], ["Hf", "1d", 0.5, 0.5, 0.5], ["Cu", "2g", 0, 0, 0.3244], ["Cu", "2h", 0.5, 0.5, 0.1752]], "relaxed_in": "r²SCAN", "starting_structure": "a calculated one from the Open Quantum Materials Database"}, "values": {"curie_temperature_K": null, "mean_field_temperature_K": null, "curie_weiss_temperature_K": 77, "model_keeps_the_order": false, "magnon_bandwidth_meV": null, "mean_spins_with_what_they_induce_μB": {"Hf": 0.25}, "chief_couplings": [{"pair": "Hf–Hf", "distance_Å": 3.27, "neighbours": 4, "J_meV": 3.76}, {"pair": "Hf–Hf", "distance_Å": 4.63, "neighbours": 4, "J_meV": 1.27}, {"pair": "Hf–Hf", "distance_Å": 6.54, "neighbours": 4, "J_meV": 0.42}, {"pair": "Hf–Hf", "distance_Å": 7.32, "neighbours": 8, "J_meV": 0.09}, {"pair": "Hf–Hf", "distance_Å": 8.94, "neighbours": 8, "J_meV": -0.05}, {"pair": "Hf–Hf", "distance_Å": 9.81, "neighbours": 4, "J_meV": -0.21}]}, "ground_state": {"method": "r²SCAN", "program": "dft", "energy_above_hull_meV_per_atom": 17, "magnetic_order": "ferromagnetic", "kind_of_order_is_decided_in_this_method": false}, "notes_on_the_results": {"notes": ["No d or f shell in it has a moment of over 0.25 μB, so the model takes the atoms with the largest moments for its spins. Such moments needn't act as rigid spins, so its temperatures may be far off.", "In this calculation it is a metal.", "All of one atom's couplings add up to: Hf +19.9 meV. The model fades them out between 12 and 24 Å, and each sum is of the faded ones, though the chief couplings are given whole.", "Cooled in UppASD, the model ends in another collinear order, 0.23 meV per spin below this order. That gain is 2.2% of the cooled state's energy. In that state the Hf–Hf pairs at 8.94 Å that are parallel in this order have a mean cosine of −1.00, and the Hf–Hf pairs at 9.52 Å that are parallel in this order have a mean cosine of −1.00.", "In a classical Monte Carlo (UppASD) the cooled state orders at 36 K, against 79 K in mean field. Since that state isn't the collinear order that was calculated, neither of its temperatures is given as a value. Moments this small change their size as they turn, which the model leaves out, so the temperatures may be wrong by a factor of two or more.", "The response is on a k-mesh of 972 points, with a smearing of 0.1 eV.", "A metal's distant couplings converge slowly. In our test on 142 metals of up to 16 atoms, by the force theorem, a k-mesh 1.5 times as fine, with the couplings faded out by 36 Å, changed the mean-field temperature by a median 1%. It changed those stiffnesses and magnon speeds that we would give as values by a median 3%, and one in ten by over 14%, and it reversed the order's stability against small turns in 9 of the metals.", "The remaining notes are on the crystal's structure and ground state.", "The magnetic order is undecided, since a rougher run with opposed spins, which are slight within the atomic spheres, ended near or below parallel spins and wasn't followed up. DFT often gives a metal weak moments that the real one lacks, so this one's may not be real."]}, "run_times": {"this_property": ["r²SCAN single point (6 atoms, 192 k-points, spin-polarised, light settings): 10 s on 4 vCPUs (AMD EPYC).", "r²SCAN single point with exchange couplings (6 atoms, 972 k-points, spin-polarised): 6.7 min on 8 vCPUs (Intel Xeon).", "UppASD, classical Heisenberg Monte Carlo temperature scan with the model's ground state (1 spin and 322 couplings per cell, supercells of some thousands of spins): 6.7 min on 2 vCPUs (AMD EPYC).", "Together these used 67 vCPU-minutes."]}}